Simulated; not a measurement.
{"formula": "Bi4Sb2S9", "space_group": "C2/c", "property": "dielectric response", "method": {"name": "r²SCAN perturbation theory for the field, and r²SCAN+rVV10 finite displacements for the vibrations, at 0 K", "program": "dft", "known_error": "In our tests of r²SCAN on salts of Pb or Bi, without spin–orbit coupling, the static permittivity was typically 17% from the measured one and up to 68% (12 crystals), and the electronic permittivity was typically 26% too low where it was over 10 (6 crystals)."}, "notes": ["The indices and the reflectance, at normal incidence, hold well below the gap and above the vibrations, and the polarisability is by Clausius and Mossotti's relation. A single permittivity is a mean over directions, and the single index and the reflectance follow from the mean electronic permittivity. The principal indices are listed lowest first, and the birefringence is their spread.", "Tensors have x along a and y in the plane of a and b, and a Born tensor is that of the atom at its site's listed position, with a row for each direction of the field. An element's sites are numbered in the structure's order.", "The listed frequencies are harmonic, at Γ and transverse, with each degenerate set given once. Stability away from Γ wasn't calculated.", "The remaining notes are on the crystal's structure and ground state.", "Without spin–orbit coupling, the gap in r²SCAN+rVV10 of a compound of Pb, Bi or Po can be far wider than the real one, as it is in PbTe and Bi₂Te₃.", "With spin–orbit coupling a gap in r²SCAN+rVV10 is usually too narrow, so it needn't be nearer the real one than the gap without."], "caution": "Some of these results are doubtful; see the notes after them.", "values": {"static_permittivity": 33.6, "electronic_permittivity": 10.0, "ionic_permittivity": 23.6, "refractive_index": 3.17, "principal_refractive_indices": [3.019, 3.232, 3.24], "birefringence": 0.221, "reflectance_below_the_gap": 0.27, "electronic_polarisability_Å3_per_formula_unit": 74.5, "static_permittivity_tensor": [[31.6, 0, 3.8], [0, 36.6, 0], [3.8, 0, 32.6]], "electronic_permittivity_tensor": [[9.42, 0, 0.56], [0, 10.5, 0], [0.56, 0, 10.1]], "born_charges_e": [{"site": "Bi1", "mean": 4.63, "tensor": [[4.64, -0.04, 0.41], [1.76, 4.6, 0.1], [0.36, -0.15, 4.67]]}, {"site": "Bi2", "mean": 4.77, "tensor": [[4.7, 0.51, 0.46], [-1.32, 4.66, 0.01], [0.71, 0.11, 4.94]]}, {"site": "Sb", "mean": 4.44, "tensor": [[4.17, -0.51, 0.39], [1.08, 4.38, 0.35], [0.59, 0.22, 4.76]]}, {"site": "S1", "mean": -3.31, "tensor": [[-1.59, 0, 0.4], [0, -4.51, 0], [0.84, 0, -3.83]]}, {"site": "S2", "mean": -3.1, "tensor": [[-3.69, 0.42, -0.72], [1.05, -2.51, -1.44], [-0.99, -1.53, -3.08]]}, {"site": "S3", "mean": -3.01, "tensor": [[-3.65, 0.15, -0.5], [0.85, -2.43, -1.42], [-0.92, -1.56, -2.96]]}, {"site": "S4", "mean": -3.17, "tensor": [[-1.84, -0.34, 0.5], [-0.33, -4.06, -0.05], [0.85, 0.35, -3.61]]}, {"site": "S5", "mean": -2.9, "tensor": [[-3.52, 0.04, -0.74], [-0.69, -2.38, 1.45], [-1.02, 1.69, -2.8]]}], "infrared_active_frequencies_cm-1": [24, 25, 33, 38, 43, 46, 47, 57, 69, 78, 96, 99, 104, 106, 114, 117, 118, 119, 132, 132, 145, 152, 166, 168, 183, 187, 198, 225, 230, 234, 235, 241, 243, 260, 269, 274, 275, 277, 292, 294, 305, 308], "permittivity_that_each_adds": [0.34, 0.19, 0.02, 0.02, 1.47, 0.41, 1.91, 2.21, 0.72, 0.0, 0.05, 0.73, 0.65, 0.4, 0.01, 1.95, 0.04, 0.1, 0.19, 0.23, 0.11, 3.55, 0.32, 0.5, 3.23, 2.43, 0.15, 0.03, 0.13, 0.0, 0.82, 0.14, 0.25, 0.04, 0.05, 0.06, 0.02, 0.01, 0.01, 0.02, 0.04, 0.04], "other_optical_frequencies_cm-1": [24, 26, 36, 39, 42, 43, 54, 57, 62, 68, 70, 80, 81, 97, 98, 105, 107, 115, 116, 120, 124, 136, 139, 140, 155, 159, 174, 206, 208, 220, 220, 225, 240, 243, 244, 251, 252, 262, 267, 274, 277, 300, 302, 306, 310], "highest_polar_longitudinal_frequency_cm-1": 315}, "structure": {"cell": {"a": 11.401, "b": 7.698, "c": 18.958, "beta": 88.01}, "sites": [["Bi", "8f", 0.166, 0.0097, 0.4803], ["Bi", "8f", 0.163, 0.0125, 0.6793], ["Sb", "8f", 0.0095, 0.5002, 0.8457], ["S", "4e", 0, 0.7368, 0.25], ["S", "8f", 0.0174, 0.1599, 0.0731], ["S", "8f", 0.1506, 0.3332, 0.2657], ["S", "8f", 0.1582, 0.2522, 0.5791], ["S", "8f", 0.1767, 0.3496, 0.9035]], "relaxed_in": "r²SCAN+rVV10", "starting_structure": "a calculated one from the Alexandria database"}, "ground_state": {"method": "r²SCAN+rVV10", "program": "dft", "energy_above_hull_meV_per_atom": 75, "magnetic_order": "none"}, "notes_on_the_results": {"notes": ["Of the 23.6 that the ions add to the mean permittivity, 3.55 comes from the vibration at 152 cm⁻¹ (kinetic energy 84% S and 14% Bi), 3.23 from that at 183 cm⁻¹ (83% S) and 2.43 from that at 187 cm⁻¹ (89% S). The lowest vibration that adds 0.1 or more is at 24 cm⁻¹ (77% Bi and 17% S), and adds 0.34. The polar vibrations' mean frequency, weighted by what each adds and taken over inverse squares, is 74 cm⁻¹.", "The lowest optical vibration's kinetic energy is 77% Bi and 17% S, and the highest one's 94% S.", "With so narrow a gap the electronic permittivity can be far off.", "The structure's symmetry forbids piezoelectricity.", "The remaining notes are on the crystal's structure and ground state.", "The ground state's band edges weren't searched for again with spin–orbit coupling, so its gap with that may be too wide."]}, "run_times": {"this_property": ["r²SCAN+rVV10 finite-difference Γ-point phonons with their ground state (30 atoms, 24 k-points): 7.8 min on 16 vCPUs (AMD EPYC).", "r²SCAN DFPT permittivity and Born charges with their ground state (30 atoms, 24 k-points, further k-points of its own for the field's response): 10 s on one H100 GPU.", "Together these used 2.1 vCPU-hours and 10 s of an H100."]}}